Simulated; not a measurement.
{"formula": "Cu5InSi", "space_group": "P4/mmm", "property": "relaxed structure and formation energy", "method": {"name": "r²SCAN", "program": "dft", "known_error": "On alloys and other crystals with few anions or none in our tests, it missed measured formation enthalpies by 0.05 eV per atom and volumes by 1.5% on average. Its competing phases and elements may have used any of our builds. Put on one zero, their energies agreed within 0.13 meV per atom in nine of ten, but about one magnetic run in fifty ended in another state."}, "notes": ["A learned potential took the relaxation's first steps, and DFT finished it. No distortion of lower symmetry was looked for, except any that an order of spins or orbitals brings, so the crystal may be unstable against one.", "The hull is built from a list of measured and predicted phases of these elements, in the same method. Most of those were relaxed by a learned potential and then loosely by DFT, which in a few left the potential's cell as it was.", "In our tests the cohesive energies of 22 transition metals missed by 0.4 eV per atom on average, and a compound carries its elements' errors in proportion.", "The states at the Fermi level are averaged over about 0.1 eV.", "A label such as Cu1 counts that element's sites, in the structure's order.", "The formation energy is relative to fcc Cu, tetragonal In and diamond Si.", "Our list of phases has no other structure of this formula, so none was compared."], "structure": {"cell": {"a": 3.945, "c": 6.192}, "sites": [["Cu", "1a", 0, 0, 0], ["Cu", "4i", 0, 0.5, 0.2919], ["In", "1c", 0.5, 0.5, 0], ["Si", "1b", 0, 0, 0.5]], "relaxed_in": "r²SCAN", "before_relaxation": {"source": "a calculated one from the Alexandria database", "space_group": "P4/mmm", "cell": {"a": 4, "c": 6.241}, "sites": [["Cu", "1a", 0, 0, 0], ["Cu", "4i", 0, 0.5, 0.2926], ["In", "1c", 0.5, 0.5, 0], ["Si", "1b", 0, 0, 0.5]]}}, "values": {"formation_energy_eV_per_atom": 0.02, "energy_above_hull_meV_per_atom": 95, "cohesive_energy_eV_per_atom": 3.77, "band_gap_eV": 0.0, "states_at_fermi_level_per_eV_per_atom": 0.3, "unenhanced_sommerfeld_coefficient_mJ_per_K2_per_mol_of_atoms": 0.72, "density_g_per_cm3": 7.94, "volume_Å3_per_atom": 13.76, "magnetic_order": "none", "dimensions_of_bonding": 3, "is_polar": false, "nearest_neighbours_Å": {"Cu–Si": 2.36, "Cu–Cu": 2.58, "Cu–In": 2.68}, "neighbours": {"Cu1": "8 Cu at 2.68 Å and 4 In at 2.79 Å", "Cu2": "2 Si at 2.36 Å, 7 Cu (1 at 2.58, 2 at 2.68 and 4 at 2.79 Å) and 2 In at 2.68 Å", "In": "12 Cu (8 at 2.68 and 4 at 2.79 Å) [cuboctahedron]", "Si": "8 Cu at 2.36 Å [cube]"}, "shortest_distances_of_other_pairs_Å": {"In–In": 3.94, "Si–Si": 3.94}, "lowest_mixture_of_other_formulas": [{"formula": "Cu4Si", "space_group": "P2_13", "share_of_atoms": 0.714, "formation_energy_eV_per_atom": -0.081, "structure_is_from": "our own calculations"}, {"formula": "CuIn", "space_group": "P6/mmm", "share_of_atoms": 0.286, "formation_energy_eV_per_atom": -0.061, "structure_is_from": "Alexandria"}], "energy_above_that_mixture_meV_per_atom": 95}, "notes_on_the_results": {"notes": ["No lower state came from starting with parallel spins."]}, "run_times": {"relaxation_and_ground_state": ["The learned potential PET-MAD, first guess at the structure, which DFT may not use (7 atoms): 15 s on 4 vCPUs (AMD EPYC).", "r²SCAN single point, 5 runs (7 atoms): from 7 s (96 k-points, spin-polarised) to 18 s (968 k-points) on 4 vCPUs (Intel Xeon), summing to 64 s.", "r²SCAN relaxation (7 atoms, 384 k-points, 6 steps): 10 s on 4 vCPUs (AMD EPYC).", "r²SCAN relaxation (7 atoms, 968 k-points, 4 steps): 8 s on 16 vCPUs (AMD EPYC).", "r²SCAN single point with band energies (7 atoms, 490 k-points, bands at 209 k-points): 15 s on 4 vCPUs (Intel Xeon).", "Together these used 9.1 vCPU-minutes."]}}